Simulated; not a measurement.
{"formula": "Ti3Ru4Al", "space_group": "R-3m", "property": "Mössbauer parameters", "of": {"nucleus": "99Ru"}, "method": {"name": "r²SCAN", "program": "dft", "known_error": "In our tests its isomer shifts missed 11 measured ones by 0.06 mm/s on average, of a range of 1.9."}, "notes": ["The parameters are for atoms at rest. Velocities are for the γ ray of 89.4 keV. The coupling is eQVzz, for the excited level's tabulated quadrupole moment Q of +231 mb (Stone, IAEA, INDC(NDS)-0833, 2021). A site's number counts its element's sites in the structure's order.", "The isomer shift is against Ru metal, from the density at the nucleus by a straight line that is fitted to the measured shifts of 11 sites. Four of those are complex ions, which we calculated in salts of our own choice. We haven't compared this nucleus's calculated couplings with measured ones."], "values": {"sites": {"Ru1": {"isomer_shift_mm_per_s": -0.16, "quadrupole_coupling_mm_per_s": 0.33, "Vzz_1e21_V_per_m2": 4.24, "asymmetry": 0, "Vzz_axis": "along c (towards a neighbouring Ti)"}, "Ru2": {"isomer_shift_mm_per_s": -0.05, "quadrupole_coupling_mm_per_s": -0.12, "Vzz_1e21_V_per_m2": -1.5, "asymmetry": 0, "Vzz_axis": "along c (along its bonds to Al and Ti)"}}, "mean_isomer_shift_mm_per_s": -0.1}, "structure": {"cell": {"a": 4.312, "c": 21.036}, "sites": [["Ti", "3a", 0, 0, 0], ["Ti", "6c", 0, 0, 0.2465], ["Ru", "6c", 0, 0, 0.1234], ["Ru", "6c", 0, 0, 0.3745], ["Al", "3b", 0, 0, 0.5]], "relaxed_in": "r²SCAN", "starting_structure": "a guess, made by putting other elements into a known structure and scaling its cell"}, "ground_state": {"method": "r²SCAN", "program": "dft", "energy_above_hull_meV_per_atom": 7, "magnetic_order": "none"}, "notes_on_the_results": {"notes": ["By Löwdin's projections, Ru1's d orbitals hold 7.51 electrons, and dxy + dx²−y² − (dxz + dyz)/2 − dz² is +0.04, with z along the axis of Vzz; Ru2's d orbitals hold 7.45 electrons, and dxy + dx²−y² − (dxz + dyz)/2 − dz² is −0.02, with z along the axis of Vzz. These counts move charge from anions to cations, so they compare only between sites with like neighbours, and to about 0.03 electron. A positive imbalance makes Vzz more positive, but uneven p orbitals, which aren't counted, often outweigh it.", "The remaining notes are on the crystal's structure and ground state.", "The crystal lies 7 meV per atom above another structure of this formula, one built by analogy with a form of Ru₄AlSi₃, in space group I4/mmm."]}, "run_times": {"this_property": ["r²SCAN single point with electric field gradients (8 atoms, 4,000 k-points): 30 s on 16 vCPUs (Intel Xeon).", "r²SCAN single point with electric field gradients (8 atoms, 1,728 k-points): 38 s on 4 vCPUs (Intel Xeon).", "r²SCAN single point (8 atoms, 864 k-points): 27 s on 4 vCPUs (Intel Xeon).", "Together these used 12 vCPU-minutes."]}}